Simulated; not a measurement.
{"series": "on Si(100)-(2×1), with one H on each dimer atom: MF₅ binds at Si–H and loses F as HF", "what_changes": "the central atom M", "about": "These values are gathered from the members' own records, and the series may have further members that aren't given here. A pair of members is compared in the methods that have both. The methods disagree on it if two put it in opposite orders, each by more than any stated margin, and it's otherwise too close to tell if one is within that margin. Signs are counted likewise. A percentage is null where the mean size is within the margin. Agreement between methods doesn't show that they're right.", "quantities": [{"quantity": "the barrier from the lowest earlier minimum on the surface to the saddle, in eV", "methods_and_checks": ["Plane-wave PAW DFT on slabs in VASP 6.6.1, with no zero-point terms. A learned potential proposed the structures, r²SCAN+rVV10 converged them, and any other method is a single point on those. This sort of step hasn't been checked against measurements. Where 17 of our saddles' energies from the gas were set against experiments, mostly for small molecules on silicon and metals, r²SCAN+rVV10 was off by 0.38 eV on average (70% of their mean size), and too low in 16. On the same structures the error was 0.30 eV (55%) in rev-vdW-DF2, 0.28 eV (51%) in RPBE. These checks, and any counts of repeated searches, are from calculations in our DFT code, another code. On our DFT code's structures for 81 cases, VASP's barriers and energies differed from that code's by a mean 0.016 eV in r²SCAN+rVV10 (1.4% of their mean size), by 0.009 eV or less in HSE06-D3(BJ) and RPBE (under 1%), and by 0.031 eV in rev-vdW-DF2 (3%). In the 38 quickest of 64 cases that were repeated whole, r²SCAN+rVV10's values differed by a median 0.013 eV (1%). But three of those searches ended with another path or site, and had values up to fourfold, or 1.5 eV, apart. RPBE has no dispersion term, so can put a state that dispersion binds, as it does a large adsorbed molecule, far too high. The methods' agreement is therefore also counted without it. A value “on a cluster” is a hybrid's on the slab, corrected to the named method on a cluster that is cut from it, and so isn't independent of that hybrid's."], "members": [{"member": "Nb (monomer)", "r²SCAN+rVV10": 1.56, "CCSD(T) on a cluster": 1.81, "HSE06-D3(BJ)": 1.57, "rev-vdW-DF2": 1.5, "RPBE": 1.58, "ωB97M-V on a cluster": 1.81}, {"member": "Ta (monomer)", "r²SCAN+rVV10": 1.68, "HSE06-D3(BJ)": 1.68, "rev-vdW-DF2": 1.62, "RPBE": 1.67, "ωB97M-V on a cluster": 1.9}], "agreement": {"margin": 0.03, "all methods but CCSD(T) on a cluster and RPBE and ωB97M-V on a cluster": {"on_each_member's_sign": {"agree": 2, "disagree": 0}, "on_each_pair's_order": {"agree": 1, "disagree": 0}}, "all methods": {"on_each_member's_sign": {"agree": 2, "disagree": 0}, "on_each_pair's_order": {"agree": 1, "disagree": 0}}, "HSE06-D3(BJ) against r²SCAN+rVV10": {"on_each_member's_sign": {"agree": 2, "disagree": 0}, "on_each_pair's_order": {"agree": 1, "disagree": 0}, "mean_difference": 0.005, "mean_absolute_difference_as_percent_of_the_mean_size": 0.3, "mean_absolute_difference_in_changes_between_members_as_percent_of_their_mean_size": 8.3}, "rev-vdW-DF2 against r²SCAN+rVV10": {"on_each_member's_sign": {"agree": 2, "disagree": 0}, "on_each_pair's_order": {"agree": 1, "disagree": 0}, "mean_difference": -0.06, "mean_absolute_difference_as_percent_of_the_mean_size": 3.7, "mean_absolute_difference_in_changes_between_members_as_percent_of_their_mean_size": 0.0}, "RPBE against r²SCAN+rVV10": {"on_each_member's_sign": {"agree": 2, "disagree": 0}, "on_each_pair's_order": {"agree": 1, "disagree": 0}, "mean_difference": 0.005, "mean_absolute_difference_as_percent_of_the_mean_size": 0.9, "mean_absolute_difference_in_changes_between_members_as_percent_of_their_mean_size": 25.0}, "ωB97M-V on a cluster against r²SCAN+rVV10": {"on_each_member's_sign": {"agree": 2, "disagree": 0}, "on_each_pair's_order": {"agree": 1, "disagree": 0}, "mean_difference": 0.235, "mean_absolute_difference_as_percent_of_the_mean_size": 14.5, "mean_absolute_difference_in_changes_between_members_as_percent_of_their_mean_size": 25.0}}}, {"quantity": "the largest rise on the whole way from the reactants to the products, any desorption included, in eV", "methods_and_checks": ["Plane-wave PAW DFT on slabs in VASP 6.6.1, with no zero-point terms. A learned potential proposed the structures, r²SCAN+rVV10 converged them, and any other method is a single point on those. This sort of step hasn't been checked against measurements. Where 17 of our saddles' energies from the gas were set against experiments, mostly for small molecules on silicon and metals, r²SCAN+rVV10 was off by 0.38 eV on average (70% of their mean size), and too low in 16. On the same structures the error was 0.30 eV (55%) in rev-vdW-DF2, 0.28 eV (51%) in RPBE. These checks, and any counts of repeated searches, are from calculations in our DFT code, another code. On our DFT code's structures for 81 cases, VASP's barriers and energies differed from that code's by a mean 0.016 eV in r²SCAN+rVV10 (1.4% of their mean size), by 0.009 eV or less in HSE06-D3(BJ) and RPBE (under 1%), and by 0.031 eV in rev-vdW-DF2 (3%). In the 38 quickest of 64 cases that were repeated whole, r²SCAN+rVV10's values differed by a median 0.013 eV (1%). But three of those searches ended with another path or site, and had values up to fourfold, or 1.5 eV, apart. RPBE has no dispersion term, so can put a state that dispersion binds, as it does a large adsorbed molecule, far too high. The methods' agreement is therefore also counted without it. A value “on a cluster” is a hybrid's on the slab, corrected to the named method on a cluster that is cut from it, and so isn't independent of that hybrid's."], "members": [{"member": "Nb (monomer)", "r²SCAN+rVV10": 1.6, "CCSD(T) on a cluster": 1.81, "HSE06-D3(BJ)": 1.57, "rev-vdW-DF2": 1.5, "RPBE": 1.9, "ωB97M-V on a cluster": 1.81}, {"member": "Ta (monomer)", "r²SCAN+rVV10": 1.78, "HSE06-D3(BJ)": 1.68, "rev-vdW-DF2": 1.62, "RPBE": 1.95, "ωB97M-V on a cluster": 1.9}], "agreement": {"margin": 0.03, "all methods but CCSD(T) on a cluster and RPBE and ωB97M-V on a cluster": {"on_each_member's_sign": {"agree": 2, "disagree": 0}, "on_each_pair's_order": {"agree": 1, "disagree": 0}}, "all methods": {"on_each_member's_sign": {"agree": 2, "disagree": 0}, "on_each_pair's_order": {"agree": 1, "disagree": 0}}, "HSE06-D3(BJ) against r²SCAN+rVV10": {"on_each_member's_sign": {"agree": 2, "disagree": 0}, "on_each_pair's_order": {"agree": 1, "disagree": 0}, "mean_difference": -0.065, "mean_absolute_difference_as_percent_of_the_mean_size": 3.8, "mean_absolute_difference_in_changes_between_members_as_percent_of_their_mean_size": 38.9}, "rev-vdW-DF2 against r²SCAN+rVV10": {"on_each_member's_sign": {"agree": 2, "disagree": 0}, "on_each_pair's_order": {"agree": 1, "disagree": 0}, "mean_difference": -0.13, "mean_absolute_difference_as_percent_of_the_mean_size": 7.7, "mean_absolute_difference_in_changes_between_members_as_percent_of_their_mean_size": 33.3}, "RPBE against r²SCAN+rVV10": {"on_each_member's_sign": {"agree": 2, "disagree": 0}, "on_each_pair's_order": {"agree": 1, "disagree": 0}, "mean_difference": 0.235, "mean_absolute_difference_as_percent_of_the_mean_size": 13.9, "mean_absolute_difference_in_changes_between_members_as_percent_of_their_mean_size": 72.2}, "ωB97M-V on a cluster against r²SCAN+rVV10": {"on_each_member's_sign": {"agree": 2, "disagree": 0}, "on_each_pair's_order": {"agree": 1, "disagree": 0}, "mean_difference": 0.165, "mean_absolute_difference_as_percent_of_the_mean_size": 9.8, "mean_absolute_difference_in_changes_between_members_as_percent_of_their_mean_size": 50.0}}}, {"quantity": "the saddle's energy from the gas, in eV", "methods_and_checks": ["Plane-wave PAW DFT on slabs in VASP 6.6.1, with no zero-point terms. A learned potential proposed the structures, r²SCAN+rVV10 converged them, and any other method is a single point on those. This sort of step hasn't been checked against measurements. Where 17 of our saddles' energies from the gas were set against experiments, mostly for small molecules on silicon and metals, r²SCAN+rVV10 was off by 0.38 eV on average (70% of their mean size), and too low in 16. On the same structures the error was 0.30 eV (55%) in rev-vdW-DF2, 0.28 eV (51%) in RPBE. These checks, and any counts of repeated searches, are from calculations in our DFT code, another code. On our DFT code's structures for 81 cases, VASP's barriers and energies differed from that code's by a mean 0.016 eV in r²SCAN+rVV10 (1.4% of their mean size), by 0.009 eV or less in HSE06-D3(BJ) and RPBE (under 1%), and by 0.031 eV in rev-vdW-DF2 (3%). In the 38 quickest of 64 cases that were repeated whole, r²SCAN+rVV10's values differed by a median 0.013 eV (1%). But three of those searches ended with another path or site, and had values up to fourfold, or 1.5 eV, apart. RPBE has no dispersion term, so can put a state that dispersion binds, as it does a large adsorbed molecule, far too high. The methods' agreement is therefore also counted without it. A value “on a cluster” is a hybrid's on the slab, corrected to the named method on a cluster that is cut from it, and so isn't independent of that hybrid's."], "members": [{"member": "Nb (monomer)", "r²SCAN+rVV10": 1.01, "CCSD(T) on a cluster": 1.2, "HSE06-D3(BJ)": 1.0, "rev-vdW-DF2": 1.04, "RPBE": 1.9, "ωB97M-V on a cluster": 1.23}, {"member": "Ta (monomer)", "r²SCAN+rVV10": 1.07, "HSE06-D3(BJ)": 1.03, "rev-vdW-DF2": 1.1, "RPBE": 1.95, "ωB97M-V on a cluster": 1.24}], "agreement": {"margin": 0.03, "all methods but CCSD(T) on a cluster and RPBE and ωB97M-V on a cluster": {"on_each_member's_sign": {"agree": 2, "disagree": 0}, "on_each_pair's_order": {"agree": 0, "disagree": 0, "too_close_to_tell": 1}}, "all methods": {"on_each_member's_sign": {"agree": 2, "disagree": 0}, "on_each_pair's_order": {"agree": 0, "disagree": 0, "too_close_to_tell": 1}}, "HSE06-D3(BJ) against r²SCAN+rVV10": {"on_each_member's_sign": {"agree": 2, "disagree": 0}, "on_each_pair's_order": {"agree": 0, "disagree": 0, "too_close_to_tell": 1}, "mean_difference": -0.025, "mean_absolute_difference_as_percent_of_the_mean_size": 2.4, "mean_absolute_difference_in_changes_between_members_as_percent_of_their_mean_size": 50.0}, "rev-vdW-DF2 against r²SCAN+rVV10": {"on_each_member's_sign": {"agree": 2, "disagree": 0}, "on_each_pair's_order": {"agree": 1, "disagree": 0}, "mean_difference": 0.03, "mean_absolute_difference_as_percent_of_the_mean_size": 2.9, "mean_absolute_difference_in_changes_between_members_as_percent_of_their_mean_size": 0.0}, "RPBE against r²SCAN+rVV10": {"on_each_member's_sign": {"agree": 2, "disagree": 0}, "on_each_pair's_order": {"agree": 1, "disagree": 0}, "mean_difference": 0.885, "mean_absolute_difference_as_percent_of_the_mean_size": 85.1, "mean_absolute_difference_in_changes_between_members_as_percent_of_their_mean_size": 16.7}, "ωB97M-V on a cluster against r²SCAN+rVV10": {"on_each_member's_sign": {"agree": 2, "disagree": 0}, "on_each_pair's_order": {"agree": 0, "disagree": 0, "too_close_to_tell": 1}, "mean_difference": 0.195, "mean_absolute_difference_as_percent_of_the_mean_size": 18.7, "mean_absolute_difference_in_changes_between_members_as_percent_of_their_mean_size": 83.3}}}, {"quantity": "the adsorption energy, in eV", "methods_and_checks": ["Plane-wave PAW DFT on slabs in VASP 6.6.1, with no zero-point terms. A learned potential proposed the structures, r²SCAN+rVV10 converged them, and any other method is a single point on those. This sort of step hasn't been checked against measurements. Where 17 of our saddles' energies from the gas were set against experiments, mostly for small molecules on silicon and metals, r²SCAN+rVV10 was off by 0.38 eV on average (70% of their mean size), and too low in 16. On the same structures the error was 0.30 eV (55%) in rev-vdW-DF2, 0.28 eV (51%) in RPBE. These checks, and any counts of repeated searches, are from calculations in our DFT code, another code. On our DFT code's structures for 81 cases, VASP's barriers and energies differed from that code's by a mean 0.016 eV in r²SCAN+rVV10 (1.4% of their mean size), by 0.009 eV or less in HSE06-D3(BJ) and RPBE (under 1%), and by 0.031 eV in rev-vdW-DF2 (3%). In the 38 quickest of 64 cases that were repeated whole, r²SCAN+rVV10's values differed by a median 0.013 eV (1%). But three of those searches ended with another path or site, and had values up to fourfold, or 1.5 eV, apart. RPBE has no dispersion term, so can put a state that dispersion binds, as it does a large adsorbed molecule, far too high. The methods' agreement is therefore also counted without it. A value “on a cluster” is a hybrid's on the slab, corrected to the named method on a cluster that is cut from it, and so isn't independent of that hybrid's."], "members": [{"member": "Nb (monomer)", "r²SCAN+rVV10": -0.54, "CCSD(T) on a cluster": -0.61, "HSE06-D3(BJ)": -0.57, "rev-vdW-DF2": -0.46, "RPBE": 0.31, "ωB97M-V on a cluster": -0.58}, {"member": "Ta (monomer)", "r²SCAN+rVV10": -0.61, "HSE06-D3(BJ)": -0.65, "rev-vdW-DF2": -0.52, "RPBE": 0.28, "ωB97M-V on a cluster": -0.66}], "agreement": {"margin": 0.03, "all methods but CCSD(T) on a cluster and RPBE and ωB97M-V on a cluster": {"on_each_member's_sign": {"agree": 2, "disagree": 0}, "on_each_pair's_order": {"agree": 1, "disagree": 0}}, "all methods": {"on_each_member's_sign": {"agree": 0, "disagree": 2}, "on_each_pair's_order": {"agree": 0, "disagree": 0, "too_close_to_tell": 1}}, "HSE06-D3(BJ) against r²SCAN+rVV10": {"on_each_member's_sign": {"agree": 2, "disagree": 0}, "on_each_pair's_order": {"agree": 1, "disagree": 0}, "mean_difference": -0.035, "mean_absolute_difference_as_percent_of_the_mean_size": 6.1, "mean_absolute_difference_in_changes_between_members_as_percent_of_their_mean_size": 14.3}, "rev-vdW-DF2 against r²SCAN+rVV10": {"on_each_member's_sign": {"agree": 2, "disagree": 0}, "on_each_pair's_order": {"agree": 1, "disagree": 0}, "mean_difference": 0.085, "mean_absolute_difference_as_percent_of_the_mean_size": 14.8, "mean_absolute_difference_in_changes_between_members_as_percent_of_their_mean_size": 14.3}, "RPBE against r²SCAN+rVV10": {"on_each_member's_sign": {"agree": 0, "disagree": 2}, "on_each_pair's_order": {"agree": 0, "disagree": 0, "too_close_to_tell": 1}, "mean_difference": 0.87, "mean_absolute_difference_as_percent_of_the_mean_size": 151.3, "mean_absolute_difference_in_changes_between_members_as_percent_of_their_mean_size": 57.1}, "ωB97M-V on a cluster against r²SCAN+rVV10": {"on_each_member's_sign": {"agree": 2, "disagree": 0}, "on_each_pair's_order": {"agree": 1, "disagree": 0}, "mean_difference": -0.045, "mean_absolute_difference_as_percent_of_the_mean_size": 7.8, "mean_absolute_difference_in_changes_between_members_as_percent_of_their_mean_size": 14.3}}}, {"quantity": "the reaction energy, in eV", "methods_and_checks": ["Plane-wave PAW DFT on slabs in VASP 6.6.1, with no zero-point terms. A learned potential proposed the structures, r²SCAN+rVV10 converged them, and any other method is a single point on those. This sort of step hasn't been checked against measurements. Where 17 of our saddles' energies from the gas were set against experiments, mostly for small molecules on silicon and metals, r²SCAN+rVV10 was off by 0.38 eV on average (70% of their mean size), and too low in 16. On the same structures the error was 0.30 eV (55%) in rev-vdW-DF2, 0.28 eV (51%) in RPBE. These checks, and any counts of repeated searches, are from calculations in our DFT code, another code. On our DFT code's structures for 81 cases, VASP's barriers and energies differed from that code's by a mean 0.016 eV in r²SCAN+rVV10 (1.4% of their mean size), by 0.009 eV or less in HSE06-D3(BJ) and RPBE (under 1%), and by 0.031 eV in rev-vdW-DF2 (3%). In the 38 quickest of 64 cases that were repeated whole, r²SCAN+rVV10's values differed by a median 0.013 eV (1%). But three of those searches ended with another path or site, and had values up to fourfold, or 1.5 eV, apart. RPBE has no dispersion term, so can put a state that dispersion binds, as it does a large adsorbed molecule, far too high. The methods' agreement is therefore also counted without it. A value “on a cluster” is a hybrid's on the slab, corrected to the named method on a cluster that is cut from it, and so isn't independent of that hybrid's."], "members": [{"member": "Nb (monomer)", "r²SCAN+rVV10": 1.06, "CCSD(T) on a cluster": 0.82, "HSE06-D3(BJ)": 0.76, "rev-vdW-DF2": 1.0, "RPBE": 1.43, "ωB97M-V on a cluster": 0.93}, {"member": "Ta (monomer)", "r²SCAN+rVV10": 1.17, "HSE06-D3(BJ)": 0.86, "rev-vdW-DF2": 1.09, "RPBE": 1.51, "ωB97M-V on a cluster": 1.03}], "agreement": {"margin": 0.03, "all methods but CCSD(T) on a cluster and RPBE and ωB97M-V on a cluster": {"on_each_member's_sign": {"agree": 2, "disagree": 0}, "on_each_pair's_order": {"agree": 1, "disagree": 0}}, "all methods": {"on_each_member's_sign": {"agree": 2, "disagree": 0}, "on_each_pair's_order": {"agree": 1, "disagree": 0}}, "HSE06-D3(BJ) against r²SCAN+rVV10": {"on_each_member's_sign": {"agree": 2, "disagree": 0}, "on_each_pair's_order": {"agree": 1, "disagree": 0}, "mean_difference": -0.305, "mean_absolute_difference_as_percent_of_the_mean_size": 27.4, "mean_absolute_difference_in_changes_between_members_as_percent_of_their_mean_size": 9.1}, "rev-vdW-DF2 against r²SCAN+rVV10": {"on_each_member's_sign": {"agree": 2, "disagree": 0}, "on_each_pair's_order": {"agree": 1, "disagree": 0}, "mean_difference": -0.07, "mean_absolute_difference_as_percent_of_the_mean_size": 6.3, "mean_absolute_difference_in_changes_between_members_as_percent_of_their_mean_size": 18.2}, "RPBE against r²SCAN+rVV10": {"on_each_member's_sign": {"agree": 2, "disagree": 0}, "on_each_pair's_order": {"agree": 1, "disagree": 0}, "mean_difference": 0.355, "mean_absolute_difference_as_percent_of_the_mean_size": 31.8, "mean_absolute_difference_in_changes_between_members_as_percent_of_their_mean_size": 27.3}, "ωB97M-V on a cluster against r²SCAN+rVV10": {"on_each_member's_sign": {"agree": 2, "disagree": 0}, "on_each_pair's_order": {"agree": 1, "disagree": 0}, "mean_difference": -0.135, "mean_absolute_difference_as_percent_of_the_mean_size": 12.1, "mean_absolute_difference_in_changes_between_members_as_percent_of_their_mean_size": 9.1}}}]}